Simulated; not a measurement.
{"formula": "InAl7N8", "space_group": "Cm", "property": "a dopant's or impurity's charge states, levels and formation energy", "of": {"defect": "Gd on In's site"}, "series": ["Guests on In's site in InAl7N8 (Cm)", "Gd on In's site in different crystals"], "results": {"r²SCAN": {"method": {"name": "r²SCAN supercell at one k-point, searched from several starting structures in PBEsol, corrected for its size, and set against HSE06's band edges, with the energies of the states that are stable or nearly so from a larger supercell of 128 atoms, with the 4f electrons of Gd held in the core, as many as Gd³⁺ has", "program": "VASP 6.6.1 for the supercells and the alignment of the band edges, and our DFT code for the host's permittivities, gap in HSE06 and competing phases, with our own scripts for the search, the relaxations and the size correction", "known_error": "As it's run here, against 16 measured levels of s and p elements on a site (12 in Si or Ge), this method was 0.09 eV off on average, or 7% of the gap (34% at worst), where guessing mid-gap is 31% off. That passed our mark. It gave no value for 2 more. The tests of the method as it's run here weren't blind: the calculation, and our rules for which values count, were refined after results on those cases had been seen, though nothing was fitted to them. Any level at which the 4f shell of Gd gains or loses an electron is missing, and so is any charge that needs one. Localised holes have come out as much as 0.8 eV too deep, which for Zn in Ga₂O₃ was 108% of the measured depth. Formation energies were checked only for 8 interstitial 3d metals in Si, and were 0.43 eV (16%) from measured ones on average, and mostly too low.", "formation_energies": "They are VASP's, all raised by 0.23 eV, which is our DFT code's difference from it on single points at a charge of 0, each with its own elements. That is because VASP's PAW files here are lighter."}, "values": {"host_band_gap_in_HSE06_eV": 4.53, "stable_charges": [1, 0], "transition_levels": [{"charges": "+1/0", "rests_on": "the carrier's orbital in the distorted cell without it, which avoids self-interaction", "above_valence_band_eV": 0.67, "below_conduction_band_eV": 3.86, "kind": "hole localised at the defect"}], "formation_energy_with_fermi_level_at_valence_band_top_eV": {"+1": 1.25, "0": 1.92}, "formation_energy_with_fermi_level_in_mid_gap_eV": 1.92, "growth_for_these_energies": {"chemical_potentials_from_elements_at_0_K_eV": {"Gd": -3.45, "In": 0.0}, "in_equilibrium_with": ["the phases into which the crystal would decompose, in its place", "elemental In", "solid InN from the Materials Project", "solid GdN from the Materials Project"]}, "unpaired_electrons_outside_4f_shells": {"+1": 1, "0": 0}, "capture_of_a_carrier": {"charge_before": 1, "captures": "electron", "zero_phonon_line_eV": 3.86, "relaxation_energy_eV": 0.65, "mean_phonon_energy_meV": 69, "huang_rhys_factor": 9.4, "classical_barrier_to_nonradiative_capture_eV": 3.98, "emission_peak_if_radiative_eV": 3.21, "emission_width_at_300_K_eV": 0.53}}, "bader_charges": {"method": "Bader's partition of r²SCAN's density in our DFT code, on VASP's structures and spins, in units of e. They are usually much smaller than formal charges.", "by_the_cell's_charge": {"0": {"guest": 1.84, "atom_that_it_replaces": 1.54, "nearest_neighbours": [{"element": "N", "count": 4, "mean_charge": -2.33, "in_the_perfect_crystal": -2.27}]}}}, "second_code": {"method": "Our DFT code repeated the stable states in r²SCAN as single points on VASP's structures and spins, with its own PAW files and its own energies of the elements. It then searched each for a lower electronic state, with the spin free and the atoms held. The structures, the band edges, any change in a larger supercell and any hydrogen-like estimate are taken from the first calculation, so those aren't checked. For a localised carrier only the closed shell at its structure was repeated, since its energy is taken from that.", "levels_above_valence_band": {"(+1/0)": {"VASP_eV": 0.67, "dft_eV": 0.66, "difference_as_percent_of_the_gap": -0.4}}, "formation_energy_from_the_elements_in_mid_gap": {"VASP_eV": -1.76, "dft_eV": -1.53, "difference_as_percent": 13.0}, "search_by_charge": {"0": "It found no state more than 0.05 eV lower."}}}, "HSE06": {"method": {"name": "HSE06 supercell at one k-point, with the atoms relaxed from where r²SCAN left them after a search in PBEsol, and corrected for its size, with r²SCAN's changes of energy in a larger supercell of 128 atoms, with the 4f electrons of Gd held in the core, as many as Gd³⁺ has", "program": "Our DFT code, after the semilocal runs in VASP 6.6.1, with our own scripts for the search, the relaxations and the size correction", "known_error": "As it's run here, against 18 measured levels of s and p elements on a site (13 in Si or Ge), this method was 0.08 eV off on average, or 9% of the gap (36% at worst), and mostly too high, where guessing mid-gap is 32% off. That passed our mark. The tests of the method as it's run here weren't blind: the calculation, and our rules for which values count, were refined after results on those cases had been seen, though nothing was fitted to them. Any level at which the 4f shell of Gd gains or loses an electron is missing, and so is any charge that needs one. It usually binds a localised hole less deeply than the study in r²SCAN does."}, "values": {"host_band_gap_eV": 4.54, "stable_charges": [1, 0], "transition_levels": [{"charges": "+1/0", "above_valence_band_eV": 0.38, "below_conduction_band_eV": 4.16}], "capture_of_a_carrier": {"charge_before": 1, "captures": "electron", "zero_phonon_line_eV": 4.16, "relaxation_energy_eV": 0.73, "mean_phonon_energy_meV": 69, "huang_rhys_factor": 10.6, "classical_barrier_to_nonradiative_capture_eV": 4.0, "emission_peak_if_radiative_eV": 3.43, "emission_width_at_300_K_eV": 0.57}}}, "DD-RSH-CAM": {"method": {"name": "DD-RSH-CAM supercell at one k-point, with the atoms relaxed from where r²SCAN left them after a search in PBEsol, and corrected for its size, with r²SCAN's changes of energy in a larger supercell of 128 atoms, with the 4f electrons of Gd held in the core, as many as Gd³⁺ has", "program": "Our DFT code, after the semilocal runs in VASP 6.6.1, with our own scripts for the search, the relaxations and the size correction", "known_error": "As it's run here, against 16 measured levels of s and p elements on a site (13 in Si or Ge), this method was 0.10 eV off on average, or 10% of the gap (42% at worst), and mostly too high, where guessing mid-gap is 31% off. That passed our mark. It gave no value for 2 more. The tests of the method as it's run here weren't blind: the calculation, and our rules for which values count, were refined after results on those cases had been seen, though nothing was fitted to them. Any level at which the 4f shell of Gd gains or loses an electron is missing, and so is any charge that needs one. Localised holes have come out over 1 eV too deep, which for Li in MgO is over 150% of the measured depth."}, "values": {"host_band_gap_eV": 5.22, "stable_charges": [2, 1, 0], "transition_levels": [{"charges": "+2/+1", "above_valence_band_eV": 0.07, "below_conduction_band_eV": 5.14}, {"charges": "+1/0", "above_valence_band_eV": 0.96, "below_conduction_band_eV": 4.26}], "capture_of_a_carrier": {"charge_before": 1, "captures": "electron", "zero_phonon_line_eV": 4.26, "relaxation_energy_eV": 0.81, "mean_phonon_energy_meV": 69, "huang_rhys_factor": 11.6, "classical_barrier_to_nonradiative_capture_eV": 3.69, "emission_peak_if_radiative_eV": 3.45, "emission_width_at_300_K_eV": 0.6}}}}, "agreement": "The functionals r²SCAN, HSE06 and DD-RSH-CAM agree that this defect can turn positive (a donor level), but not on its charges: in r²SCAN and HSE06 it is stable at a charge of +1 and 0; in DD-RSH-CAM at +2, +1 and 0. A level counts here however deep it is, and needn't dope the crystal. The one level that can be compared is (+1/0): r²SCAN, HSE06 and DD-RSH-CAM put it 15%, 8% and 18% of the way up their gaps, and differ by 10% of the gap. These results aren't independent: the hybrids start from r²SCAN's structures and spins, or from each other's, and try no other charge, and r²SCAN takes HSE06's band edges.", "formation_energy_from_the_elements_in_mid_gap": {"about": "The guest comes from its element at 0 K, and any atom that it replaces returns to its own, so no compound limits their chemical potentials. The Fermi level is in the middle of HSE06's gap, and each method has its own lowest charge there. The elements have r²SCAN's structures and magnetic orders in each method, but for weak moments and moves worth under 0.05 eV, and any change that r²SCAN found in a larger supercell is added in each. Unless it's noted otherwise, the r²SCAN and rev-vdW-DF2 values are VASP's, shifted by our DFT code's difference from it on single points in r²SCAN. The HSE06 value comes from the same code and supercells as its levels, with no dispersion forces. The rev-vdW-DF2 value comes from single points in VASP on r²SCAN's structures and spins, at each charge within 0.5 eV of the lowest in r²SCAN. HSE06's and rev-vdW-DF2's formation energies haven't been checked against measurements. The shift of VASP's values is 0.23 eV upwards. The 4f electrons of Gd are held in the core, in the metal too, which may move all these values alike by some tenths of an eV.", "r²SCAN": {"program": "VASP, shifted towards our DFT code", "charge": 0, "energy_eV": -1.53}, "HSE06": {"program": "our DFT code", "charge": 0, "energy_eV": -1.57, "by_charge_with_fermi_level_at_valence_band_top_eV": {"+1": -1.95, "0": -1.57}}, "rev-vdW-DF2": {"program": "VASP, shifted towards our DFT code", "charge": 0, "energy_eV": -1.52}, "agreement": {"on_the_sign": "they agree", "spread_eV": 0.05, "spread_as_percent_of_the_mean_size": 3}}, "explaining_quantities": {"about": "These are for the first supercell, and the charges that came out stable, except those whose energy is only an estimate. Each functional relaxes from the last one's structure, and stops once it's predicted to gain under 8 meV more (16 in r²SCAN, after its first step), so distances may be a few hundredths of an Å off its own minimum, or still the last one's. One k-point can split bonds that should be equal, by as much as 6% for a soft centre in a narrow gap, and so a splitting of that size doesn't show a real distortion. A guest's move off its site may be false too. Orbitals are Kohn–Sham ones at the supercell's one k-point, which misses the band edges, and count from that functional's own valence-band top with no correction for the cell's charge, so they aren't transition levels. The nearest atoms needn't all be bonded.", "host_band_edges_on_r²SCAN's_structure_with_the_mean_potentials_aligned": {"r²SCAN": {"valence_band_top_eV": 0.0, "conduction_band_bottom_eV": 3.81}, "HSE06": {"valence_band_top_eV": -0.63, "conduction_band_bottom_eV": 3.9}}, "host_static_permittivity_in_r²SCAN_principal_values": [8.3, 8.3, 9.5], "r²SCAN": {"moments_and_shares": "within VASP's atomic spheres", "nearest_atoms_of_the_replaced_atom_Å": {"N": [2.08, 2.08, 2.09, 2.11]}, "by_charge": {"+1": {"nearest_atoms_Å": {"N": [2.15, 2.15, 2.2, 2.21]}, "guest_off_its_site_Å": 0.16, "largest_move_of_a_host_atom_Å": 0.27, "percent_of_the_trapped_carrier_on_the_guest": 25}, "0": {"nearest_atoms_Å": {"N": [2.16, 2.16, 2.18, 2.22]}, "guest_off_its_site_Å": 0.03, "largest_move_of_a_host_atom_Å": 0.11, "the_cell's_moment_μB": 0, "highest_filled_orbital": {"eV": 0.02, "percent_on_the_guest": 19}, "lowest_empty_orbital": {"eV": 4.79, "percent_on_the_guest": 2}}}}, "HSE06": {"moments_and_shares": "Hirshfeld's and Voronoi's, in our DFT code", "nearest_atoms_of_the_replaced_atom_Å": {"N": [2.08, 2.08, 2.08, 2.11]}, "by_charge": {"+1": {"nearest_atoms_Å": {"N": [2.15, 2.15, 2.22, 2.22]}, "guest_off_its_site_Å": 0.15, "largest_move_of_a_host_atom_Å": 0.29, "the_cell's_moment_μB": 1, "moment_on_the_guest_μB": 0.08, "highest_filled_orbital": {"eV": -0.15, "percent_on_the_guest": 1}, "lowest_empty_orbital": {"eV": 1.28, "percent_on_the_guest": 8}}, "0": {"nearest_atoms_Å": {"N": [2.17, 2.17, 2.18, 2.23]}, "guest_off_its_site_Å": 0.03, "largest_move_of_a_host_atom_Å": 0.12, "the_cell's_moment_μB": 0, "highest_filled_orbital": {"eV": -0.03, "percent_on_the_guest": 5}, "lowest_empty_orbital": {"eV": 5.55, "percent_on_the_guest": 1}}}}, "DD-RSH-CAM": {"moments_and_shares": "Hirshfeld's and Voronoi's, in our DFT code", "nearest_atoms_of_the_replaced_atom_Å": {"N": [2.08, 2.08, 2.08, 2.11]}, "by_charge": {"+2": {"nearest_atoms_Å": {"N": [2.16, 2.16, 2.25, 2.26]}, "guest_off_its_site_Å": 0.14, "largest_move_of_a_host_atom_Å": 0.74, "the_cell's_moment_μB": 0, "moment_on_the_guest_μB": -0.07, "highest_filled_orbital": {"eV": -0.26, "percent_on_the_guest": 0}, "lowest_empty_orbital": {"eV": 2.26, "percent_on_the_guest": 10}}, "+1": {"nearest_atoms_Å": {"N": [2.16, 2.16, 2.22, 2.23]}, "guest_off_its_site_Å": 0.15, "largest_move_of_a_host_atom_Å": 0.29, "the_cell's_moment_μB": 1, "moment_on_the_guest_μB": 0.09, "highest_filled_orbital": {"eV": -0.16, "percent_on_the_guest": 1}, "lowest_empty_orbital": {"eV": 2.48, "percent_on_the_guest": 10}}, "0": {"nearest_atoms_Å": {"N": [2.17, 2.17, 2.18, 2.23]}, "guest_off_its_site_Å": 0.03, "largest_move_of_a_host_atom_Å": 0.12, "the_cell's_moment_μB": 0, "highest_filled_orbital": {"eV": -0.06, "percent_on_the_guest": 5}, "lowest_empty_orbital": {"eV": 6.32, "percent_on_the_guest": 1}}}}}, "structure": {"host": {"relaxed_in": "r²SCAN", "relaxed_by": "our DFT code", "cell": {"a": 10.17, "b": 6.315, "c": 7.464, "beta": 132.77}, "sites": [["In", "2a", 0, 0, 0], ["Al", "2a", 0.0872, 0, 0.6678], ["Al", "2a", 0.5008, 0, 0.0076], ["Al", "2a", 0.5767, 0, 0.6676], ["Al", "4b", 0.2497, 0.2528, 0.5039], ["Al", "4b", 0.3373, 0.2498, 0.1753], ["N", "2a", 0.2086, 0, 0.0022], ["N", "2a", 0.277, 0, 0.6695], ["N", "2a", 0.6919, 0, 0.0059], ["N", "2a", 0.7506, 0, 0.6437], ["N", "4b", 0.0273, 0.2674, 0.1858], ["N", "4b", 0.439, 0.2528, 0.5054]], "starting_structure": "an ordered model of a disordered alloy, made by putting other elements into a structure from the Materials Project or the Crystallography Open Database and relaxing it with the learned potential PET-OMat"}, "defect_in_r²SCAN": {"supercell_vectors_Å": [[-5.07, 6.315, 5.478], [5.07, 6.315, -5.478], [-5.1, 6.315, -5.481]], "the_16_nearest_atoms_from_the_guest_by_charge_Å": {"+1": [["N", -0.59, -1.71, 1.17], ["N", -0.59, 1.71, 1.17], ["N", -0.74, 0.0, -2.08], ["N", 2.21, 0.0, 0.15], ["N", -3.02, 0.0, 0.15], ["Al", 0.08, -1.64, -2.66], ["Al", 0.08, 1.64, -2.66], ["Al", -2.47, -1.6, 1.11], ["Al", -2.47, 1.6, 1.12], ["Al", 2.69, 0.0, -1.68], ["Al", 0.05, -3.17, 0.19], ["Al", 0.05, 3.18, 0.19], ["Al", -2.66, 0.0, -1.74], ["Al", 2.63, -1.57, 1.1], ["Al", 2.63, 1.58, 1.1], ["Al", 0.07, -1.6, 2.9]], "0": [["N", -0.67, 1.75, 1.07], ["N", -0.67, -1.76, 1.07], ["N", -0.75, 0.0, -2.04], ["N", 2.22, 0.0, 0.03], ["N", -3.1, 0.0, 0.04], ["Al", -2.53, 1.6, 0.99], ["Al", -0.01, 1.56, -2.74], ["Al", -2.53, -1.61, 0.99], ["Al", -0.01, -1.56, -2.74], ["Al", -0.01, 3.18, 0.07], ["Al", -0.01, -3.18, 0.07], ["Al", -2.61, 0.0, -1.84], ["Al", 2.6, 1.58, 0.98], ["Al", 2.63, 0.0, -1.81], ["Al", 2.6, -1.58, 0.98], ["Al", 0.01, 1.62, 2.79]]}}}, "notes": {"on all the methods": ["Charges from +2 to −2 were calculated, in a supercell of 64 atoms whose images lie 9.8 Å apart. There, at one mean-value k-point, away from Γ, VASP relaxed 29 defect structures with PBEsol, and then, with r²SCAN, the best at each charge that the defect held. A relaxation stops, often at its first step in the second functional, once it is predicted to gain under 4 meV more in the first or 8 meV in the second (16 after its first step), and that gain is counted. One that runs out of steps may have up to 50 meV left. The size correction (after Kumagai and Oba) uses a static permittivity of 8.3 to 9.5 by axis. Of the structures in PBEsol, 4 began from random distortions, at a charge of 0. Where PBEsol left other forms near the best there, the lowest few were relaxed in r²SCAN too. Last, one in PBEsol began from the best structure of a nearby charge. That stage found no clearly lower state that is counted.", "An electron that might trap itself beside it wasn't sought.", "Only the nearest neighbours are listed, so longer bonds may be left out.", "Every value leaves out spin–orbit coupling, which in r²SCAN hardly changes the host's gap.", "The host was relaxed with its symmetry kept. On a coarser k-mesh that both codes took, VASP's gap with the supercell's PAW files differs from our DFT code's in HSE06 by −0.011 eV (−0.2%), and in DD-RSH-CAM by −0.041 eV (−0.8%). The conduction-band bottom is set by our DFT code's gap, so depths below it from VASP's cells would change by as much against VASP's own.", "DD-RSH-CAM's share of exact exchange comes from the electronic permittivity in r²SCAN, and wasn't made self-consistent. Fitted to the screening in the random-phase approximation on r²SCAN's bands, its inverse range is 1.43 Å⁻¹.", "The search can still miss a lower structure. In 91 settled defects of a random sample, twelve further random starting structures at each charge that they held lowered the least energy at some Fermi level by over 0.1 eV in 11, in r²SCAN's first supercell. The median of those falls was 0.4 eV (17% of the gap), and the largest 1.9 eV. Counting unstable charges too, 27 of 424 states fell by over 0.1 eV. This record's values include no such further random structures.", "To scale any error here, 0.1 eV is 2.2% of this crystal's gap in HSE06. The tests and other runs of ours that the methods' notes cite mostly used earlier builds of the programs."], "on r²SCAN": ["Aligned by the mean electrostatic potential, HSE06's valence-band top lies 0.63 eV below r²SCAN's, and its conduction-band bottom 0.09 eV above r²SCAN's, whose gap is 3.81 eV with the supercell's settings. Unless it is said below, a deep level stays put while those edges move, so its depth changes by that edge's shift.", "With r²SCAN, VASP also relaxed the states that are stable or nearly so in a larger supercell, of 128 atoms whose images lie 12.0 Å apart, and corrected them likewise. That changed their energies by −0.01 eV at +1 with the hole trapped and +0.05 eV at 0. The results include those changes, while the structures and the relaxation that follows a capture are the first cell's. Any other charge takes the change of the nearest one that was repeated without a trapped carrier. Counting from the valence-band top, the first cell alone gave (+1/0) at 0.62 eV.", "At the level (+1/0) the hole is localised on and around one N (one with 3 Al and 1 Gd neighbours). Its energy is taken from the orbital that it empties, in the distorted cell with that orbital filled, since r²SCAN would spread it out, and moves with the valence-band top from r²SCAN to HSE06.", "At a charge of 0, it has 4 N at 2.16 to 2.22 Å, where In had 4 N at 2.08 to 2.11 Å. At a charge of +1 the defect has the localised hole. 47% of its orbital is on one N, with 25% on one Gd nearby. The N's 3 bonds to Al, of 1.86 Å, lengthen by between 0.06 and 0.09 Å, and its bond to Gd, of 2.18 Å, lengthens by 0.02 Å.", "By these energies the crystal can't form from N₂ at 1000 K and 1 bar (−1.03 eV for N), so, of the growths that its competing phases allow, the one that needs the least of that gas is taken, whether or not it is the best. These energies put the crystal 45 meV per atom above its competing phases of other formulas, so it is taken as level with them, which narrows the chemical potentials' range or fixes them.", "At a charge of +1 the defect can capture an electron from the conduction-band bottom, which frees 3.86 eV. The atoms then move, by 1.9 amu^½ Å in mass-weighted distance, and give 0.65 eV to phonons, so the emission peaks at 3.21 eV. Of that relaxation, 0.20 eV is the correction for the cell's size, mostly for the ions' polarisation beyond it. The motion and its forces are only those within the cell. By the forces that set off that motion, the phonons' mean energy is 69 meV, and so the Huang–Rhys factor is 9.4. That makes the band 0.50 eV wide at half its height in the cold, and 0.53 eV at 300 K. The two states' parabolas cross 4.0 eV up, which is the classical barrier to capture without light. Any error in HSE06's gap passes into these energies. Stiff modes rule the phonons' mean energy, so the Huang–Rhys factor is a lower bound. This isn't the light of a transition within Gd's own d or f shells, which wasn't calculated. In our tests of an earlier version of this method in GaN, emission peaks were 0.15 to 0.9 eV too low, or 4 to 26% of its gap.", "The 4f electrons of Gd are held in the core, so any band edge, level or trapping that they would bring is left out.", "HSE06 often makes so wide a gap too narrow, by a few tenths of an eV or, in the widest, by over 2 eV, so levels may lie further from one edge or both than is given, and one just inside the true gap may be missed. The edges' error also passes into the formation energies of charged states, and of those with a shallow or localised carrier.", "The chemical potentials rest on energies at 0 K in r²SCAN, by our DFT code, of the elements, the host and any competing phases, each relaxed within its symmetry and searched for lower magnetic states in small cells. Those phases were picked from lists of known and predicted crystals by earlier calculations and learned potentials' estimates, so one may have been missed. Unmeasured cells that seem to be only the host with a little of the guest weren't counted.", "In our DFT code's runs too the 4f electrons of Gd were held in the core, which can put a potential that is counted from the metal some tenths of an eV off."], "on HSE06": ["Our DFT code then relaxed the perfect cell and four of the defect's structures in HSE06, on the same lattice. The perfect cell's atoms moved by up to 0.01 Å, which gained 0.01 eV, and the defect's structures were given the same moves beforehand. The valence-band top and the gap of 4.54 eV are HSE06's by our DFT code for the crystal's own cell, whose atoms were relaxed likewise, but on a k-mesh and with its symmetry kept. That widened the gap by 0.01 eV.", "At each structure's end our DFT code searched for a lower electronic state, with the net spin free. The atoms were held in that search, so it can miss a state that is lower only once they have moved. At a charge of +2 the state that counts is that search's, with opposed moments and no net spin, and lies 0.66 eV below the state with no net spin from which the search began, which is part of its gain on relaxing.", "With r²SCAN, VASP also relaxed the states that are stable or nearly so in a larger supercell, of 128 atoms whose images lie 12.0 Å apart, and corrected them likewise. That changed their energies by −0.01 eV at +1 and +0.05 eV at 0. HSE06 wasn't run in that cell, and its energies at those charges are given the same changes. Any other charge takes the change of the nearest one that was repeated without a trapped carrier. Where its own hole is spread and not trapped, that state takes the change of the one without it.", "As the Fermi level rises through the gap, the defect's charge goes from +1 to 0. (+1/0) lies 0.38 eV above the valence-band top and 4.16 eV below the conduction-band bottom. No negative state was found to be stable in the gap.", "Counting from the valence-band top, the study from r²SCAN's energies, in HSE06's gap of 4.53 eV on r²SCAN's structure, has (+1/0) at 0.67 eV. That study's energy at a charge of +1 isn't plain r²SCAN's, whose self-interaction tends to spread a carrier. The trapped hole's energy is taken from its orbital, as calculated in the same structure without that carrier.", "At a charge of 0, it has 4 N at 2.17 to 2.23 Å, where In had 4 N at 2.07 to 2.10 Å. At a charge of +1, with one unpaired electron and 58% of the atoms' spin on one N, it has 4 N at 2.15 to 2.22 Å, where In had 4 N at 2.07 to 2.10 Å.", "At a charge of +2 it can rearrange, but the best such structure that was found misses being stable by 0.60 eV where it comes nearest: it has 4 N at 2.16 to 2.28 Å, where In had 4 N at 2.07 to 2.10 Å, and one Al atom has moved 0.7 Å towards the defect's site.", "The defect's own relaxation in HSE06 gained 0.74 eV at +2, 0.01 eV at +1 and 0.00 eV at 0. With self-interaction taken out, the study in r²SCAN traps a hole 0.67 eV from the valence-band top, at a charge of +1. Methods can differ by half an eV or more on such a carrier, even on one structure.", "At a charge of +1 the defect can capture an electron from the conduction-band bottom, which frees 4.16 eV. The atoms then move, by 2.0 amu^½ Å in mass-weighted distance, and give 0.73 eV to phonons, so the emission peaks at 3.43 eV. Of that relaxation, 0.21 eV is the correction for the cell's size, mostly for the ions' polarisation beyond it. The motion and its forces are only those within the cell. By the forces that set off that motion, the phonons' mean energy is 69 meV, and so the Huang–Rhys factor is 11. That makes the band 0.53 eV wide at half its height in the cold, and 0.57 eV at 300 K. The two states' parabolas cross 4.0 eV up, which is the classical barrier to capture without light. Any error in HSE06's gap passes into these energies. Stiff modes rule the phonons' mean energy, so the Huang–Rhys factor is a lower bound. This isn't the light of a transition within Gd's own d or f shells, which wasn't calculated. This hybrid's light, as it's calculated here, wasn't checked against measurement.", "The 4f electrons of Gd are held in the core, so any band edge, level or trapping that they would bring is left out.", "HSE06 often makes so wide a gap too narrow, by a few tenths of an eV or, in the widest, by over 2 eV, so levels may lie further from one edge or both than is given, and one just inside the true gap may be missed.", "The search can miss holes that are trapped on separate anions, and the hybrid was given a further start for them only where its notes say so, on one choice of atoms. So a state with several holes may lie lower than any here, by some tenths of an eV or more, which would move or add levels on the valence band's side."], "on DD-RSH-CAM": ["Our DFT code then relaxed the perfect cell and four of the defect's structures in DD-RSH-CAM, on the same lattice. The perfect cell's atoms moved by up to 0.01 Å, which gained 0.01 eV, and the defect's structures were given the same moves beforehand. The valence-band top and the gap of 5.22 eV are DD-RSH-CAM's by our DFT code for the crystal's own cell, whose atoms were relaxed likewise, but on a k-mesh and with its symmetry kept. That widened the gap by 0.01 eV. DD-RSH-CAM's share of exact exchange falls from 100% at short range to 22% at long range, which is the inverse of the crystal's electronic permittivity, and is half way between at 0.3 Å.", "At each structure's end our DFT code searched for a lower electronic state, with the net spin free. The atoms were held in that search, so it can miss a state that is lower only once they have moved. At a charge of +2 the state that counts is that search's, with opposed moments and no net spin, and lies 1.05 eV below the state with no net spin from which the search began, which is part of its gain on relaxing.", "With r²SCAN, VASP also relaxed the states that are stable or nearly so in a larger supercell, of 128 atoms whose images lie 12.0 Å apart, and corrected them likewise. That changed their energies by −0.01 eV at +1 and +0.05 eV at 0. DD-RSH-CAM wasn't run in that cell, and its energies at those charges are given the same changes. Any other charge takes the change of the nearest one that was repeated without a trapped carrier. Where its own hole is spread and not trapped, that state takes the change of the one without it.", "As the Fermi level rises through the gap, the defect's charge goes from +2 to +1, then 0. (+2/+1) lies 0.07 eV above the valence-band top and 5.14 eV below the conduction-band bottom. (+1/0) lies 0.96 eV above the valence-band top and 4.26 eV below the conduction-band bottom. No negative state was found to be stable in the gap.", "Counting from the valence-band top, the study from r²SCAN's energies, in HSE06's gap of 4.5 eV, has (+1/0) at 0.67 eV. That puts (+1/0) 3.86 eV below HSE06's conduction-band bottom. That study's energy at a charge of +1 isn't plain r²SCAN's, whose self-interaction tends to spread a carrier. The trapped hole's energy is taken from its orbital, as calculated in the same structure without that carrier.", "At a charge of 0, it has 4 N at 2.17 to 2.23 Å, where In had 4 N at 2.07 to 2.11 Å. At a charge of +1, with one unpaired electron and 64% of the atoms' spin on one N, it has 4 N at 2.16 to 2.23 Å, where In had 4 N at 2.07 to 2.11 Å. At a charge of +2, it has 4 N at 2.16 to 2.26 Å, where In had 4 N at 2.07 to 2.11 Å, and one Al atom has moved 0.7 Å towards the defect's site.", "The defect's own relaxation in DD-RSH-CAM gained 1.24 eV at +2, 0.03 eV at +1 and 0.01 eV at 0. With self-interaction taken out, the study in r²SCAN traps a hole 0.67 eV from the valence-band top, at a charge of +1. Methods can differ by half an eV or more on such a carrier, even on one structure.", "At a charge of +1 the defect can capture an electron from the conduction-band bottom, which frees 4.26 eV. The atoms then move, by 2.0 amu^½ Å in mass-weighted distance, and give 0.81 eV to phonons, so the emission peaks at 3.45 eV. Of that relaxation, 0.21 eV is the correction for the cell's size, mostly for the ions' polarisation beyond it. The motion and its forces are only those within the cell. By the forces that set off that motion, the phonons' mean energy is 69 meV, and so the Huang–Rhys factor is 12. That makes the band 0.56 eV wide at half its height in the cold, and 0.60 eV at 300 K. The two states' parabolas cross 3.7 eV up, which is the classical barrier to capture without light. Any error in DD-RSH-CAM's gap passes into these energies. Stiff modes rule the phonons' mean energy, so the Huang–Rhys factor is a lower bound. This isn't the light of a transition within Gd's own d or f shells, which wasn't calculated. This hybrid's light, as it's calculated here, wasn't checked against measurement.", "The 4f electrons of Gd are held in the core, so any band edge, level or trapping that they would bring is left out. That near the valence-band top, and at so high a charge, (+2/+1) may not lie in the gap at all, given the error of the correction for the cell's size.", "The search can miss holes that are trapped on separate anions, and the hybrid was given a further start for them only where its notes say so, on one choice of atoms. So a state with several holes may lie lower than any here, by some tenths of an eV or more, which would move or add levels on the valence band's side.", "This Gd has no valence electron left to give once the defect's charge is 0, so at +2 the further holes are on the host's atoms."]}, "run_times": ["HSE06 single point, with a search for lower states, in our DFT code, 2 runs (64 atoms): 75 to 89 s each on 8 vCPUs (AMD EPYC).", "HSE06 relaxation, with a search for lower states, in our DFT code, 5 runs (64 atoms): 68 to 542 s each on 8 vCPUs (AMD EPYC, Intel Xeon).", "HSE06 band edges of the host in our DFT code (16 atoms): 20 s on 16 vCPUs (AMD EPYC).", "HSE06 relaxation of the host's own cell in our DFT code (16 atoms): 82 s on 8 vCPUs (Intel Xeon).", "HSE06 band edges of the host in our DFT code (16 atoms): 69 s on 8 vCPUs (Intel Xeon).", "DD-RSH-CAM single point, with a search for lower states, in our DFT code, 2 runs (64 atoms): 134 to 201 s each on 8 vCPUs (AMD EPYC, Intel Xeon).", "DD-RSH-CAM relaxation, with a search for lower states, in our DFT code, 5 runs (64 atoms): 85 to 1,222 s each on 8 vCPUs (AMD EPYC, Intel Xeon).", "DD-RSH-CAM band edges of the host in our DFT code (16 atoms): 29 s on 16 vCPUs (AMD EPYC).", "DD-RSH-CAM relaxation of the host's own cell in our DFT code (16 atoms): 123 s on 8 vCPUs (Intel Xeon).", "DD-RSH-CAM band edges of the host in our DFT code (16 atoms): 55 s on 8 vCPUs (Intel Xeon).", "HSE06 single point of a reference in our DFT code, 2 runs (1 to 2 atoms): 24 to 35 s each on 8 vCPUs (AMD EPYC).", "r²SCAN single point, with a search for lower states, in our DFT code, 3 runs (64 atoms): 17 to 82 s each on 8 vCPUs (AMD EPYC, Intel Xeon).", "r²SCAN single point of a reference in our DFT code, 2 runs (1 to 2 atoms): 4 to 5 s each on 8 vCPUs (AMD EPYC)."]}